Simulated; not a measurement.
{"formula": "Li2PdPb", "space_group": "F-43m", "property": "relaxed structure and formation energy", "method": {"name": "r²SCAN", "program": "dft", "known_error": "On alloys and other crystals with few anions or none in our tests, it missed measured formation enthalpies by 0.05 eV per atom and volumes by 1.5% on average. Its competing phases and elements may have used any of our builds. Put on one zero, their energies agreed within 0.13 meV per atom in nine of ten, but about one magnetic run in fifty ended in another state."}, "notes": ["A learned potential took the relaxation's first steps, and DFT finished it. No distortion of lower symmetry was looked for, except any that an order of spins or orbitals brings, so the crystal may be unstable against one.", "The values with spin–orbit coupling rest on a further run, with no atom moved. All the others leave it out.", "The hull is built from a list of measured and predicted phases of these elements, in the same method. Most of those were relaxed by a learned potential and then loosely by DFT, which in a few left the potential's cell as it was.", "In our tests the cohesive energies of 22 transition metals missed by 0.4 eV per atom on average, and a compound carries its elements' errors in proportion.", "Without spin–orbit coupling, which lowers free atoms of Tl, Pb, Bi and Po, the cohesive energy is too high.", "The states at the Fermi level are averaged over about 0.1 eV.", "A label such as Li1 counts that element's sites, in the structure's order.", "The formation energy is relative to bcc Li, fcc Pd (ferromagnetic in r²SCAN, unlike the real metal; the moments lower that metal by about 10 meV per Pd atom) and fcc Pb.", "The relaxed crystal is itself among the listed phases, one from the Materials Project."], "structure": {"cell": {"a": 6.472}, "sites": [["Li", "4a", 0, 0, 0], ["Li", "4c", 0.25, 0.25, 0.25], ["Pd", "4b", 0.5, 0.5, 0.5], ["Pb", "4d", 0.75, 0.75, 0.75]], "relaxed_in": "r²SCAN", "before_relaxation": {"source": "a calculated one from the Materials Project", "space_group": "F-43m", "cell": {"a": 6.472}, "sites": [["Li", "4a", 0, 0, 0], ["Li", "4c", 0.25, 0.25, 0.25], ["Pd", "4b", 0.5, 0.5, 0.5], ["Pb", "4d", 0.75, 0.75, 0.75]]}}, "values": {"formation_energy_eV_per_atom": -0.466, "energy_above_hull_meV_per_atom": 0, "cohesive_energy_eV_per_atom": 2.98, "band_gap_eV": 0.0, "states_at_fermi_level_per_eV_per_atom": 0.33, "unenhanced_sommerfeld_coefficient_mJ_per_K2_per_mol_of_atoms": 0.78, "density_g_per_cm3": 8.02, "volume_Å3_per_atom": 16.94, "magnetic_order": "none", "formation_energy_with_spin_orbit_eV_per_atom": -0.465, "band_gap_with_spin_orbit_eV": 0.0, "states_at_fermi_level_with_spin_orbit_per_eV_per_atom": 0.34, "dimensions_of_bonding": 3, "is_polar": false, "nearest_neighbours_Å": {"Li–Li": 2.8, "Li–Pd": 2.8, "Pd–Pb": 2.8}, "neighbours": {"Li1": "4 Li at 2.80 Å, 4 Pb at 2.80 Å and 6 Pd at 3.24 Å", "Li2": "4 Li at 2.80 Å, 4 Pd at 2.80 Å and 6 Pb at 3.24 Å", "Pd": "10 Li (4 at 2.80 and 6 at 3.24 Å) and 4 Pb at 2.80 Å", "Pb": "4 Pd at 2.80 Å and 10 Li (4 at 2.80 and 6 at 3.24 Å)"}, "lowest_mixture_of_other_formulas": [{"formula": "Li3Pd2Pb2", "space_group": "C2/m", "share_of_atoms": 0.729, "formation_energy_eV_per_atom": -0.46, "structure_is_from": "Alexandria"}, {"formula": "Li7Pb2", "space_group": "P-3m1", "share_of_atoms": 0.188, "formation_energy_eV_per_atom": -0.381, "structure_is_from": "the Materials Project"}, {"formula": "LiPd", "space_group": "P-6m2", "share_of_atoms": 0.083, "formation_energy_eV_per_atom": -0.413, "structure_is_from": "the Materials Project"}], "energy_above_that_mixture_meV_per_atom": -25}, "notes_on_the_results": {"notes": ["Learned potentials relaxed some other structures of this formula and put them higher, and DFT didn't calculate them. The nearest is in space group Fm-3m, and is estimated to lie about 75 meV per atom higher.", "No lower state came from starting with parallel or opposed spins."]}, "run_times": {"relaxation_and_ground_state": ["r²SCAN single point, 6 runs: from 3 s (4 atoms, 8×8×8 k-mesh, light settings) to 21 s (8 atoms, 256 k-points, spin-polarised, light settings) on 4 vCPUs (Intel Xeon), summing to 65 s.", "r²SCAN relaxation, 2 runs (4 atoms, 4 steps): 5 s (8×8×8 k-mesh) and 13 s (15×15×15 k-mesh) on 4 vCPUs (Intel Xeon).", "r²SCAN single point with band energies (4 atoms, 9×9×9 k-mesh, bands at 108 k-points): 6 s on 4 vCPUs (Intel Xeon).", "r²SCAN single point with density of states (4 atoms, 2,000 k-points): 13 s on 4 vCPUs (Intel Xeon).", "r²SCAN+SOC single point with density of states (4 atoms, 2,000 k-points): 10 s on 16 vCPUs (Intel Xeon).", "Together these used 9.5 vCPU-minutes."]}}